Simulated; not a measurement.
{"formula": "Mn4P6ON12", "space_group": "I-43m", "property": "lattice thermal conductivity", "of": {"temperature_K": 600}, "method": {"name": "the phonons' Boltzmann equation with three-phonon, four-phonon and isotope scattering but none by spins, and wave-like tunnelling between branches, on forces from r²SCAN", "program": "The DFT code, phono3py 4.13 and FourPhonon 1.3, with our own scripts for the force constants", "known_error": "In our test of r²SCAN near 300 K on 44 crystals that are bonded in three dimensions, it lay typically 13% above single crystals' measured values and 50% above polycrystals', and one in ten was off by a factor of 2. None of those was a metal or a magnet, or held hydrogen."}, "notes": ["The conductivity is a mean over directions, for the perfect lattice as it is at 0 K, whether or not that survives to this temperature.", "The force constants were fitted to the forces in 48 randomly displaced supercells, with Born charges found by perturbation theory with PBEsol+U, on the crystal as relaxed in that, with a U of 3.9 eV on Mn.", "The strongest bonds set the cubic forces' share, which says little of a loosely held atom.", "The carriers' medians are weighted by the heat that each mode carries, and that of the free path needn't be the product of the other two. These medians follow whichever modes still carry the heat, so more scattering can raise them.", "Branches are counted from the lowest at each wavevector.", "The phonons' mesh has 343 wavevectors, and a listed mode's share of the heat is that of all its equivalent wavevectors together. The modes nearest Γ also stand for the longer waves that the mesh misses, so their shares, and those of the lowest frequencies, depend on the mesh.", "Tunnelling between branches is in the conductivity, and is left out of the shares of the heat and of the medians.", "The crystal is taken as perfectly ordered, and any mixing of its elements on one kind of site, as in a solid solution, would usually lower the conductivity, and greatly if their masses differ widely.", "The heat capacity and the diffusivity too are the vibrations' alone.", "Wavevectors q are in the reciprocal axes of the conventional cell.", "The remaining notes are on the crystal's structure and ground state.", "r²SCAN can choose the wrong magnetic order, or give one to a crystal that really has none."], "caution": "The crystal's structure or ground state is in some doubt; see the notes after the results.", "structure": {"cell": {"a": 8.143}, "sites": [["Mn", "8c", 0.1473, 0.1473, 0.1473], ["P", "12d", 0.25, 0.5, 0], ["O", "2a", 0, 0, 0], ["N", "24g", 0.1398, 0.1398, 0.4082]], "relaxed_in": "r²SCAN", "starting_structure": "a guess, made by putting other elements into another crystal's structure, and relaxing or resizing it with learned potentials"}, "values": {"conductivity_W_per_m_K": 13, "isotopically_pure_conductivity_W_per_m_K": 14, "conductivity_in_100_nm_grains_W_per_m_K": 6.2, "frequency_below_which_heat_is_carried_in_100_nm_grains_cm-1": {"50%": 89, "90%": 446}, "percent_of_heat_by_the_lowest_three_branches_in_100_nm_grains": 74, "lattice_thermal_diffusivity_mm2_per_s": 4.4, "isochoric_heat_capacity_MJ_per_m3_K": 2.97, "heat_carriers": {"median_free_path_nm": 130, "median_speed_km_per_s": 4.1, "median_lifetime_ps": 23, "percent_of_heat_capacity_that_carries_half_the_heat": 0.48}, "frequency_below_which_heat_is_carried_cm-1": {"50%": 66, "90%": 204}, "percent_of_heat_by_frequency_cm-1": {"0 to 50": 25, "50 to 100": 52, "100 to 150": 11, "150 to 200": 1, "200 to 250": 2, "250 to 300": 1, "300 to 350": 1, "350 to 400": 1, "400 to 450": 1, "over 450": 4}, "percent_of_heat_by_branch": {"1": 33, "2": 35, "3": 20, "4": 0, "5": 0, "6": 0, "7 to 69": 11}, "modes_that_carry_the_most_heat": [{"branch": 2, "at": "q = (1/7, 1/7, 0)", "equivalent_wavevectors": 12, "frequency_cm-1": 41, "speed_km_per_s": 4.8, "lifetime_ps": 87, "percent_of_heat": 15.1}, {"branch": 3, "at": "q = (1/7, 1/7, 0)", "equivalent_wavevectors": 12, "frequency_cm-1": 70, "speed_km_per_s": 8.2, "lifetime_ps": 23, "percent_of_heat": 12.3}, {"branch": 1, "at": "q = (1/7, 1/7, 0)", "equivalent_wavevectors": 12, "frequency_cm-1": 33, "speed_km_per_s": 3.9, "lifetime_ps": 89, "percent_of_heat": 10.3}, {"branch": 2, "at": "q = (2/7, 1/7, 1/7)", "equivalent_wavevectors": 24, "frequency_cm-1": 64, "speed_km_per_s": 4.2, "lifetime_ps": 32, "percent_of_heat": 6.6}, {"branch": 1, "at": "q = (2/7, 1/7, 1/7)", "equivalent_wavevectors": 24, "frequency_cm-1": 60, "speed_km_per_s": 4.0, "lifetime_ps": 36, "percent_of_heat": 6.4}, {"branch": 3, "at": "q = (2/7, 1/7, 1/7)", "equivalent_wavevectors": 24, "frequency_cm-1": 118, "speed_km_per_s": 7.2, "lifetime_ps": 7.0, "percent_of_heat": 4.1}, {"branch": 1, "at": "q = (3/7, 2/7, 1/7)", "equivalent_wavevectors": 48, "frequency_cm-1": 84, "speed_km_per_s": 3.2, "lifetime_ps": 18, "percent_of_heat": 3.7}, {"branch": 1, "at": "q = (3/7, 1/7, 0)", "equivalent_wavevectors": 24, "frequency_cm-1": 80, "speed_km_per_s": 4.1, "lifetime_ps": 21, "percent_of_heat": 3.6}], "heat_capacity_weighted_anharmonic_linewidth_percent_of_frequency": 1.8, "cubic_forces_at_classical_thermal_displacements_percent_of_harmonic": 16, "four_phonon_percent_of_heat_carrying_phonons_scattering": 8, "tunnelling_percent_of_conductivity": 5}, "ground_state": {"method": "r²SCAN", "program": "dft", "energy_above_hull_meV_per_atom": 0, "magnetic_order": "antiferromagnetic"}, "notes_on_the_results": {"notes": ["The forces are those of the antiferromagnetic state that was calculated, at 0 K. Its spins then have less symmetry than the crystal, so the fit averages the force constants over their domains, and misses the harmonic forces by 0.4%. Heat that the spins carry is left out, and so is their scattering of phonons. That scattering would lower the lattice's part, above all where the spins are disordered. In our test at 300 K, MnF₂, MnO and MnTe, and NiO and Fe₂O₃ with a U, came out at 0.7 to 1.4 times their measured conductivities, but Cr₂O₃ at 3.4 times.", "The conductivity would be 9% higher without four-phonon scattering, and 1% lower in the relaxation-time approximation.", "Our own correction for the longest sound waves, which phono3py's mesh samples poorly, gives 19% of the conductivity.", "The grains' walls are taken to scatter every phonon. The conductivity in grains includes 0.63 W/(m K) of tunnelling, which was calculated again with the walls' scattering added to the modes' widths.", "Tunnelling isn't calculated again for the mean values without four-phonon scattering and with one isotope of each element, but is held at 0.63 W/(m K).", "By the fitted force constants, the lowest optical mode at Γ is 131 cm⁻¹, with 80% of its kinetic energy on Mn and 12% on N; and the lowest mode of the waves that double the cell, at N, is 92 cm⁻¹, with 50% of its kinetic energy on Mn, 27% on P and 23% on N. A mode can be low because its atoms are heavy, so these shares needn't show which atom is held most loosely.", "A separate calculation of its harmonic spectrum, by frozen waves, found no imaginary mode at its own wavevectors.", "The remaining notes are on the crystal's structure and ground state.", "In its magnetic order, a distortion strains the crystal by up to 0.4% and shifts atoms by up to 0.02 Å, which is averaged out in the structure that is given.", "Without a U, the gap in r²SCAN of a compound with moments on an open d shell can be several times too narrow."]}, "run_times": {"this_property": ["Drawing of randomly displaced supercells: 3 s on 4 vCPUs (AMD EPYC).", "r²SCAN single point, 52 runs (spin-polarised): from 11 s (69 atoms, 4 k-points) to 56 s (115 atoms, 9 k-points) on 16 vCPUs, summing to 20 min.", "PBEsol+U single point (23 atoms, 32 k-points, spin-polarised): 17 s on 4 vCPUs (AMD EPYC).", "PBEsol+U single point (23 atoms, 192 k-points, spin-polarised): 21 s on 16 vCPUs (AMD EPYC).", "PBEsol+U relaxation (23 atoms, 32 k-points, spin-polarised, 5 steps): 13 s on 16 vCPUs (AMD EPYC).", "PBEsol+U single point with band energies, 2 runs (23 atoms, 192 k-points, spin-polarised): 25 s (bands at 26 k-points) and 33 s (bands at 52 k-points) on 16 vCPUs (AMD EPYC).", "PBEsol+U DFPT permittivity and Born charges with their ground state (23 atoms, 32 k-points, further k-points of its own for the field's response, spin-polarised): 40 s on 16 vCPUs (AMD EPYC).", "phono3py and FourPhonon, phonon Boltzmann transport with three-phonon scattering and randomly sampled four-phonon processes, after a fit of force constants to given forces (23 atoms, 343 three-phonon q-points): 1.8 min on 16 vCPUs (Intel Xeon).", "Together these used 6.3 vCPU-hours."]}}